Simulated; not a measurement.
{"formula": "Ag3Cu3P2S8", "space_group": "P1", "property": "phonon spectrum", "method": {"name": "harmonic phonons by finite displacements in r²SCAN", "program": "The DFT code for the forces and phonopy 4.13 for the interpolation, with our own scripts for the force constants and sums", "known_error": "In our tests of r²SCAN on insulators without moments, the highest optical frequency at Γ, without any longitudinal shift, was typically 1.3% from the measured one (91 crystals) and the entropy at 298 K 1.2% (62), with nine in ten within about 6 and 4%, but one soft polar mode was 30% too low."}, "notes": ["The force constants are from frozen waves at 8 distinct wavevectors, on a superlattice that is at least 12 Å across.", "The LO–TO splitting is from Born charges and ε∞ found by perturbation theory with r²SCAN.", "The optical frequencies at Γ are without the shift of the longitudinal modes.", "The sums over the modes are given whether or not the crystal survives to each temperature, and leave out anharmonicity and thermal expansion.", "An instability between the calculated wavevectors could be missed, as could a weak one to a uniform strain.", "The Debye temperature is that of a Debye spectrum with the same mean frequency, and can lie far from the usual one, which rests on the sound waves.", "The dispersion's lines are in the reciprocal axes of the conventional cell, and run from Γ up to the wave that doubles the primitive cell. A point with * is interpolated, which is least sure for the lowest branches, and can make a real mode imaginary. At ζ = 0 the longitudinal modes have their shift for that direction.", "Wavevectors q are in the reciprocal axes of the conventional cell.", "The remaining notes are on the crystal's structure and ground state.", "r²SCAN puts Cu's and Ag's filled d levels too high, so such a compound's gap is typically 0.6 to 1.1 eV too narrow, and can close."], "values": {"has_imaginary_modes": false, "highest_frequency_cm-1": 531, "optical_frequencies_at_gamma_cm-1": [34, 34, 46, 49, 52, 58, 62, 70, 75, 85, 94, 98, 102, 109, 117, 138, 148, 157, 174, 181, 193, 200, 215, 222, 224, 233, 252, 255, 264, 271, 279, 285, 290, 301, 304, 309, 314, 374, 384, 464, 468, 481, 496, 509, 513], "highest_longitudinal_frequency_at_gamma_cm-1": 527, "frequencies_at_zone_boundary_cm-1": {"q = (0, 0, 1/2)": [29, 35, 40, 41, 46, 48, 55, 59, 68, 70, 74, 82, 90, 92, 94, 99, 103, 112, 150, 154, 160, 167, 184, 188, 200, 204, 219, 224, 244, 250, 256, 259, 268, 277, 289, 296, 299, 302, 307, 312, 376, 380, 461, 467, 498, 499, 505, 518], "q = (1/2, 1/2, 1/2)": [32, 41, 44, 49, 51, 52, 55, 57, 62, 72, 78, 85, 87, 94, 96, 100, 122, 123, 162, 164, 178, 182, 183, 188, 205, 212, 216, 220, 248, 252, 255, 260, 265, 272, 285, 290, 293, 298, 304, 308, 376, 378, 473, 476, 498, 506, 511, 517], "q = (0, 1/2, 1/2)": [32, 39, 43, 45, 46, 51, 55, 57, 60, 72, 79, 80, 93, 96, 101, 105, 107, 111, 148, 152, 179, 180, 186, 190, 200, 207, 215, 219, 243, 246, 257, 259, 266, 273, 286, 294, 295, 303, 309, 310, 376, 379, 465, 469, 489, 500, 509, 526], "q = (1/2, 1/2, 0)": [33, 38, 41, 45, 46, 48, 53, 58, 63, 66, 76, 85, 86, 90, 93, 104, 119, 126, 165, 170, 176, 180, 185, 188, 208, 212, 218, 220, 243, 249, 254, 258, 264, 273, 274, 281, 293, 298, 315, 315, 377, 381, 475, 483, 494, 500, 511, 523], "q = (0, 1/2, 0)": [34, 35, 37, 44, 45, 47, 50, 53, 59, 66, 72, 81, 92, 94, 97, 103, 107, 116, 153, 163, 168, 173, 182, 191, 204, 208, 214, 223, 245, 247, 249, 257, 263, 277, 289, 289, 297, 303, 308, 314, 378, 380, 469, 474, 487, 500, 505, 531], "q = (1/2, 0, 0)": [34, 36, 36, 41, 44, 46, 51, 56, 58, 60, 71, 73, 89, 94, 97, 101, 115, 121, 154, 159, 164, 168, 185, 189, 208, 210, 220, 225, 246, 250, 256, 259, 268, 275, 285, 288, 300, 303, 306, 308, 378, 383, 469, 483, 488, 500, 509, 526], "q = (1/2, 0, 1/2)": [35, 39, 42, 45, 47, 50, 52, 58, 59, 69, 79, 82, 87, 92, 98, 101, 116, 119, 154, 158, 172, 174, 187, 191, 202, 205, 218, 223, 245, 249, 259, 266, 269, 275, 286, 290, 295, 302, 304, 305, 378, 382, 464, 473, 494, 504, 506, 521]}, "dispersion_cm-1": {"(ζ, 0, 0)": {"ζ = 0": [0, 0, 0, 34, 34, 46, 49, 52, 58, 62, 70, 76, 85, 94, 98, 102, 109, 117, 138, 148, 157, 178, 181, 194, 200, 215, 222, 224, 233, 252, 255, 264, 271, 279, 285, 291, 301, 304, 309, 314, 374, 384, 464, 476, 487, 499, 510, 520], "ζ = 1/4*": [26, 27, 34, 36, 44, 47, 52, 56, 60, 61, 69, 74, 85, 93, 96, 101, 106, 119, 145, 154, 160, 175, 182, 196, 200, 214, 221, 225, 238, 251, 255, 262, 270, 277, 285, 289, 301, 305, 307, 311, 375, 384, 467, 479, 488, 499, 509, 523], "ζ = 1/2": [34, 36, 36, 41, 44, 46, 51, 56, 58, 60, 71, 73, 89, 94, 97, 101, 115, 121, 154, 159, 164, 168, 185, 189, 208, 210, 220, 225, 246, 250, 256, 259, 268, 275, 285, 288, 300, 303, 306, 308, 378, 383, 469, 483, 488, 500, 509, 526]}, "(0, ζ, 0)": {"ζ = 0": [0, 0, 0, 34, 34, 46, 49, 52, 58, 62, 70, 75, 85, 94, 98, 102, 109, 117, 140, 154, 157, 175, 181, 193, 200, 215, 222, 224, 233, 252, 255, 264, 272, 279, 285, 290, 301, 304, 309, 314, 374, 384, 467, 469, 481, 498, 513, 525], "ζ = 1/4*": [24, 26, 34, 37, 45, 48, 50, 55, 59, 63, 74, 75, 84, 94, 97, 102, 108, 117, 146, 158, 161, 176, 181, 195, 198, 212, 217, 225, 237, 250, 254, 260, 268, 279, 287, 290, 299, 304, 310, 313, 375, 383, 468, 472, 484, 499, 509, 528], "ζ = 1/2": [34, 35, 37, 44, 45, 47, 50, 53, 59, 66, 72, 81, 92, 94, 97, 103, 107, 116, 153, 163, 168, 173, 182, 191, 204, 208, 214, 223, 245, 247, 249, 257, 263, 277, 289, 289, 297, 303, 308, 314, 378, 380, 469, 474, 487, 500, 505, 531]}, "(0, 0, ζ)": {"ζ = 0": [0, 0, 0, 34, 34, 46, 49, 52, 58, 62, 70, 75, 85, 94, 98, 102, 109, 117, 143, 151, 157, 175, 181, 193, 200, 215, 222, 224, 233, 252, 255, 264, 271, 279, 285, 290, 301, 305, 309, 314, 374, 384, 465, 470, 496, 500, 513, 514], "ζ = 1/4*": [19, 24, 36, 40, 44, 48, 51, 56, 59, 66, 72, 75, 85, 93, 98, 101, 108, 114, 146, 152, 157, 175, 180, 194, 196, 211, 221, 224, 237, 253, 256, 261, 270, 278, 287, 292, 301, 304, 308, 313, 375, 382, 463, 468, 495, 503, 507, 517], "ζ = 1/2": [29, 35, 40, 41, 46, 48, 55, 59, 68, 70, 74, 82, 90, 92, 94, 99, 103, 112, 150, 154, 160, 167, 184, 188, 200, 204, 219, 224, 244, 250, 256, 259, 268, 277, 289, 296, 299, 302, 307, 312, 376, 380, 461, 467, 498, 499, 505, 518]}}, "density_of_states": {"bin_width_cm-1": 40, "percent_of_modes": [5, 18, 13, 4, 10, 8, 12, 12, 0, 4, 0, 4, 7, 1]}, "mean_frequency_cm-1": 212, "mean_frequency_by_element_cm-1": {"Ag": 70, "Cu": 111, "P": 374, "S": 263}, "debye_temperature_of_the_mean_frequency_K": 407, "widest_gap_cm-1": 76, "branch_groups": [{"branches": 18, "range_cm-1": [0, 126], "kinetic_energy_percent": {"Ag": 45, "Cu": 41, "S": 12}}, {"branches": 10, "range_cm-1": [138, 226], "kinetic_energy_percent": {"S": 68, "P": 15, "Cu": 10}}, {"branches": 12, "range_cm-1": [233, 316], "kinetic_energy_percent": {"S": 89}}, {"branches": 2, "range_cm-1": [374, 385], "kinetic_energy_percent": {"S": 98}}, {"branches": 6, "range_cm-1": [461, 531], "kinetic_energy_percent": {"P": 61, "S": 39}}], "zero_point_energy_meV_per_atom": 39.5, "vibrational_free_energy_meV_per_atom": {"50 K": 38, "100 K": 34, "200 K": 14, "298 K": -15, "600 K": -146, "1000 K": -377}, "vibrational_entropy_J_per_K_mol_atoms": {"50 K": 5.4, "100 K": 12.6, "200 K": 24.3, "298 K": 32.8, "600 K": 49.1, "1000 K": 61.6}, "isochoric_heat_capacity_J_per_K_mol_atoms": {"50 K": 7.6, "100 K": 13.6, "200 K": 19.9, "298 K": 22.3, "600 K": 24.2, "1000 K": 24.7}, "isochoric_specific_heat_at_298_K_J_per_g_K": 0.428, "mean_on_site_force_constant_N_per_m": {"Ag": 48, "Cu": 60, "P": 301, "S": 154}, "rms_displacement_along_one_axis_at_298_K_Å": {"Ag": 0.167, "Cu": 0.134, "P": 0.09, "S": 0.11}, "rms_displacement_along_one_axis_at_0_K_Å": {"Ag": 0.054, "Cu": 0.055, "P": 0.046, "S": 0.052}, "rms_displacement_by_axis_at_298_K_Å": {"Ag": {"a": 0.146, "b": 0.177, "c": 0.176}, "Cu": {"a": 0.127, "b": 0.141, "c": 0.135}, "P": {"a": 0.088, "b": 0.092, "c": 0.091}, "S": {"a": 0.105, "b": 0.117, "c": 0.109}}}, "structure": {"cell": {"a": 6.261, "b": 6.365, "c": 7.705, "alpha": 89.59, "beta": 89.63, "gamma": 89.48}, "sites": [["Ag", "1a", 0, 0, 0], ["Ag", "1a", 0.0079, 0.474, 0.7398], ["Ag", "1a", 0.4834, 0.2983, 0.4914], ["Cu", "1a", 0.0023, 0.4863, 0.2464], ["Cu", "1a", 0.4877, 0.8577, 0.7512], ["Cu", "1a", 0.494, 0.8416, 0.2468], ["P", "1a", 0.4944, 0.3482, 0.0019], ["P", "1a", 0.9805, 0.974, 0.4919], ["S", "1a", 0.313, 0.9351, 0.4967], ["S", "1a", 0.3624, 0.5026, 0.2161], ["S", "1a", 0.4001, 0.0326, 1.0012], ["S", "1a", 0.4005, 0.5022, 0.7772], ["S", "1a", 0.821, 0.363, 0.0141], ["S", "1a", 0.8521, 0.8471, 0.7159], ["S", "1a", 0.859, 0.8161, 0.278], ["S", "1a", 0.8894, 0.2846, 0.4752]], "relaxed_in": "r²SCAN", "starting_structure": "a calculated one from the Materials Project"}, "ground_state": {"method": "r²SCAN", "program": "dft", "energy_above_hull_meV_per_atom": 6, "magnetic_order": "none"}, "notes_on_the_results": {"notes": ["The zone's boundary is listed only where a wave doubles the cell. The softest mode there has 64% of its kinetic energy on Ag, 18% on S and 14% on Cu. Ag moves furthest."]}, "run_times": {"this_property": ["r²SCAN single point, 433 runs: from 13 s (16 atoms, 96 k-points) to 1.8 min (32 atoms, 48 k-points) on 16 vCPUs, summing to 3.9 h.", "r²SCAN DFPT permittivity and Born charges with their ground state (16 atoms, 54 k-points, further k-points of its own for the field's response): 1.7 min on 16 vCPUs (AMD EPYC).", "phonopy, phonon spectrum and thermal properties from given force constants (16 atoms): 7 s on 4 vCPUs (AMD EPYC).", "phonopy, phonon density of states from given force constants (16 atoms): 4 s on 4 vCPUs (AMD EPYC).", "phonopy, phonon dispersion from given force constants (16 atoms): 2 s on 4 vCPUs (AMD EPYC).", "Together these used 62 vCPU-hours."]}}